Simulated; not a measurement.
{"formula": "NaCdAs", "space_group": "Pnma", "property": "point defect", "of": {"defect": "In on Cd's site"}, "method": {"name": "r²SCAN supercell at one k-point, searched from several starting structures in PBEsol, corrected for its size, and set against HSE06's band edges", "program": "VASP 6.6.1, with our DFT code for the band edges and the permittivity, and pydefect 0.10.1 for the correction", "known_error": "Twenty donors' levels were 0.15 eV from measured ones on average, but the seven deeper than 0.1 eV were 0.4 off and the worst 1.4; formation energies were 0.5 eV off for Schottky and Frenkel pairs, nearly all in halides, and a like calculation of neutral oxygen vacancies was 0.8 eV off; those tests had no host whose gap r²SCAN closes."}, "notes": ["Charges from +1 to −1 were calculated, in a supercell of 48 atoms whose images lie 11.1 Å apart. There, at one mean-value k-point, away from Γ, VASP relaxed eleven defect structures with PBEsol, and then, with r²SCAN, the best at each charge that the defect held. A relaxation stops, often at its first step in the second functional, once it is predicted to gain under 4 meV more in the first or 8 meV in the second, and that gain is counted. One that runs out of steps may have up to 50 meV left. The size correction (after Kumagai and Oba) uses a static permittivity of 22, from our DFT code's perturbation theory with r²SCAN. That functional gives this crystal a direct gap of only 0.09 eV, so the permittivity is a rough one, from a coarse k-mesh that avoids the points of high symmetry.", "Aligned by the mean electrostatic potential, HSE06's valence-band top lies 0.16 eV below r²SCAN's, and its conduction-band bottom 0.01 eV below r²SCAN's, whose gap is 0.08 eV with the supercell's settings. Unless it is said below, a deep level stays put while those edges move, so its depth changes by that edge's shift."], "caution": "Some of these results are doubtful; see the notes after them.", "values": {"host_band_gap_eV": 0.23, "stable_charges": [1, 0], "transition_levels": [{"charges": "+1/0", "above_valence_band_eV": 0.23, "below_conduction_band_eV": 0.0, "kind": "shallow donor"}], "formation_energy_with_fermi_level_at_valence_band_top_eV": {"+1": -0.28, "0": -0.05}, "formation_energy_with_fermi_level_in_mid_gap_eV": -0.17, "growth_for_these_energies": {"favours_the_defect": "most", "chemical_potentials_from_elements_at_0_K_eV": {"In": -0.03, "Cd": -0.07}, "in_equilibrium_with": ["solid NaInAs (structure by analogy)"]}}, "structure": {"cell": {"a": 7.549, "b": 4.461, "c": 8.071}, "sites": [["Na", "4c", 0.018, 0.25, 0.1741], ["Cd", "4c", 0.1507, 0.25, 0.5749], ["As", "4c", 0.2782, 0.25, 0.8912]], "relaxed_in": "r²SCAN", "starting_structure": "a measured one from the Crystallography Open Database"}, "ground_state": {"method": "r²SCAN", "program": "our DFT code", "energy_above_hull_meV_per_atom": 0, "magnetic_order": "none"}, "notes_on_the_results": {"notes": ["The level (+1/0) is shallow: no deeper state of its electron was found by a search that began in PBEsol, and a hydrogen-like model with a calculated band mass of 0.056 free-electron masses binds it by under 0.01 eV.", "At a charge of +1, it has 4 As at 2.66 to 2.74 Å and 2 Na at 3.35 Å, where Cd had 4 As at 2.73 to 2.82 Å and 2 Na at 3.27 Å.", "With the Fermi level at the valence-band top, the formation energy is 2.05 eV at a charge of −1. By these runs that charge is never stable, and in a larger cell the defect may not keep it.", "When neutral it costs about nothing, so it mixes freely with the host.", "With so narrow a gap in r²SCAN the bands are far from parabolic, so the band mass is rough, and so is a shallow level's depth. Only the nearest neighbours are listed, so longer bonds may be left out.", "The remaining notes are on the crystal's structure and ground state.", "Learned potentials relaxed some other structures of this formula and put them higher, and DFT didn't calculate them, so one may still be lower.", "In r²SCAN, a gap as narrow as this crystal's is often half the real one, or less."]}, "run_times": {"this_property": ["Our DFT code, r²SCAN single point (12 atoms, 45 k-points): 13 s on 4 vCPUs (AMD EPYC).", "Our DFT code, HSE06 single point (12 atoms, 54 k-points): 41 s on 16 vCPUs (AMD EPYC).", "Our DFT code, HSE06 single point with band energies, 2 runs (12 atoms, 54 k-points, bands at 4 k-points): 80 to 98 s each on 16 vCPUs (AMD EPYC).", "Our DFT code, r²SCAN single point with band energies (12 atoms, 72 k-points, bands at 4 k-points): 19 s on 4 vCPUs (Intel Xeon).", "Our DFT code, r²SCAN DFPT permittivity and Born charges with their ground state (12 atoms, 45 k-points): 3.4 min on 16 vCPUs (AMD EPYC).", "Our DFT code, r²SCAN DFPT Γ-point phonons with their ground state (12 atoms, 45 k-points): 11 min on 16 vCPUs (AMD EPYC).", "pydefect, finite-size charge corrections, 10 runs: 2 to 3 s each on 4 vCPUs, summing to 24 s.", "Its runs, timed or not, include those on the perfect crystal, and any on an element, but not those behind its hull of competing phases."]}}